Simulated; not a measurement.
{"step": "PhMe* + O* → cyclo[C(CH2)CHCHCHCHCH]* + OH*", "abbreviations": {"PhMe": "toluene, C7H8"}, "face": "Mo(110)", "about": "Part of a network of reactions for the thermal atomic layer deposition of Mo on itself. The slab was cut from the crystal at rev-vdW-DF2's lattice (a = 3.149 Å), and is 6.7 Å thick, with its lowest 50% of atoms held. In rev-vdW-DF2's tests of this slab with Cl, CO and an adatom, a finer k-mesh than the energies' moved an energy of adsorption by up to 0.03 eV (1.5%), a wider cell (where the site was the same) by 0.02 eV (0.8%), and more held layers by 0.02 eV (0.9%), where the percentages are of those energies' mean size. ", "method": "Plane-wave PAW DFT in our DFT code. rev-vdW-DF2 made the structures and vibrations, from starts that learned potentials proposed, and r²SCAN+rVV10, optB88-vdW and RPBE are single points on those structures. optB88-vdW is close kin to rev-vdW-DF2, so their agreement shows little, and RPBE has no dispersion, so it binds large fragments too weakly. A star marks what is adsorbed. Each fragment is alone in its cell on a clean face, where a film that grows is crowded and rough. Energies are electronic, with no zero-point energy unless they say so. The slab is Mo64, with its lowest 32 atoms held, in a cell of 1.12 nm² by 25 Å, with a dipole correction. Its k-mesh is 2×2 shifted for structures and 3×3 for energies, which are extrapolated from a Gaussian smearing of 0.2 eV. Each energy had a search for lower electronic states. rev-vdW-DF2's also tested for a magnet, and the other methods have spin only where it found one. Wavenumbers are with the slab held still, so by the reduced mass the stretch of a bond to one of its atoms is too low, by up to about half where that atom is much the lighter. Reactants and products are each at their lowest found, and apart, from runs that aren't among those timed here. Atoms count as bonded within 1.22 times the sum of their covalent radii plus 0.1 Å, and hollows of different stacking aren't told apart.", "search": "The learned potential PET-MAD began 18 scans and 40 guesses with the bonds half made, and refined the lowest, which it also tried at 24 other places. Another learned potential climbed from 32 copies of the lowest tops. DFT tried 4 of the lowest paths, and a lower one may exist. Moves between sites and conformers are taken to be faster than the step. One calculator jumped between all these structures, which is the likely cause of any warning on its trajectory's energy.", "known_errors": ["Against 15 barriers of small molecules on Ru, Rh, Ir and NiAl, derived from measurements (three are those of functionals that match molecular beams, one of them RPBE), the mean absolute error was 0.41 eV (46% of the mean size) in rev-vdW-DF2, 0.50 (55%) in r²SCAN+rVV10, 0.35 (39%) in optB88-vdW and 0.16 (18%) in RPBE. On average rev-vdW-DF2 put the 7 from the gas 0.56 eV (77%) too low, the 5 splittings on the surface 0.29 eV (31%) too low and the 3 recombinations 0.28 eV (22%) too high. In rev-vdW-DF2, 29 differences between them of over 0.2 eV (0.87 on average) were 58% off, and 86% had the right sign. So rev-vdW-DF2 missed our pass mark (0.2 eV and 25%, with differences under 50% off and 85% right in sign). RPBE met it. Trends between faces are barely tested. No measured case had a halogen, a precursor or a large ligand, or was on Mo or a silicide.", "A random 162 steps were searched again on PET-MAD alone, about three times as hard and from another seed. In rev-vdW-DF2 its top was over 0.1 eV lower (about 14% of a typical barrier) in 24, and that much higher in 11. Only 10 of the lower ones were converged saddles that lead to the products, and those were at most 0.5 eV lower.", "As a test of the program alone, VASP made r²SCAN+rVV10 single points on the same structures for 1099 steps of smaller fragments without spin. Its barriers differed from our DFT code's by a mean 0.004 eV (0.6% of their mean size), and by at most 0.03."], "outcome": "The top is a saddle that was converged on DFT's forces, with a negative curvature along its mode. DFT relaxations from its two sides gave the structures before and after it. Those could stop at 0.05 eV/Å, so either may be a shelf and no true minimum.", "top_above_the_reactants_eV": {"rev-vdW-DF2": 1.17, "r²SCAN+rVV10": 1.18, "optB88-vdW": 1.25, "RPBE": 1.34, "range": "0.17 eV, 14% of their mean size (0.08 eV without RPBE)"}, "reaction_energy_eV": {"rev-vdW-DF2": 0.34, "r²SCAN+rVV10": 0.25, "optB88-vdW": 0.45, "RPBE": 0.58, "range": "0.33 eV, 81% of their mean size (0.20 eV without RPBE)", "signs": "agree"}, "rates": {"about": "By transition-state theory, at kT/h over the highest in free energy of the top and the two sides, with no tunnelling, diffusion or count of equivalent paths. Where two fragments meet, a constant is per site, and is to be multiplied by both coverages. The adsorbate's atoms vibrate harmonically on a rigid slab, with imaginary modes and those under 50 cm⁻¹ raised to that, which understates the entropy of what is loosely bound.", "°C": [200, 300, 400], "forward": {"rev-vdW-DF2_zero_point_change_to_the_top_eV": -0.13, "rev-vdW-DF2_prefactor_over_the_top_at_300_°C_per_s": "1.9e+12", "log10_rate_constant_per_s": {"rev-vdW-DF2": [1.1, 3.1, 4.5], "r²SCAN+rVV10": [1.0, 3.0, 4.4], "optB88-vdW": [0.3, 2.4, 3.9], "RPBE": [-0.7, 1.6, 3.2], "range": [1.8, 1.5, 1.3], "range_without_RPBE": [0.8, 0.7, 0.6]}}, "backward": {"rev-vdW-DF2_zero_point_change_to_the_top_eV": -0.09, "rev-vdW-DF2_prefactor_over_the_top_at_300_°C_per_s": "4.3e+12", "log10_rate_constant_per_s": {"rev-vdW-DF2": [4.8, 6.2, 7.1], "r²SCAN+rVV10": [3.6, 5.2, 6.3], "optB88-vdW": [5.1, 6.4, 7.4], "RPBE": [5.5, 6.7, 7.6], "range": [1.9, 1.5, 1.3], "range_without_RPBE": [1.5, 1.2, 1.1]}}}, "in_rev-vdW-DF2": {"apart": {"PhMe*": "C to 1 Mo (×3); C to 2 Mo (×2); C to 3 Mo", "O*": "O to 3 Mo", "cyclo[C(CH2)CHCHCHCHCH]*": "C to 3 Mo (×2); C to 1 Mo (×3); C to 2 Mo (×2)", "OH*": "O to 3 Mo"}, "along_the_path": {"before": {"eV_against_the_top_on_the_structures_mesh": -1.13, "parting_C1–H4_Å": 1.1, "forming_H4–O16_Å": 2.75, "bonded": "C to 1 Mo (×4); C to 2 Mo; C to 3 Mo; O to 3 Mo"}, "top": {"eV_against_the_top_on_the_structures_mesh": 0.0, "parting_C1–H4_Å": 1.46, "forming_H4–O16_Å": 1.2, "bonded": "C to 1 Mo (×5); H to 1 Mo; C to 2 Mo; C to 3 Mo; O to 3 Mo"}, "after": {"eV_against_the_top_on_the_structures_mesh": -0.32, "parting_C1–H4_Å": 2.3, "forming_H4–O16_Å": 0.98, "bonded": "C to 1 Mo (×5); C to 2 Mo; C to 3 Mo; O to 2 Mo"}}, "at_the_top": {"bonds_to_the_slab_Å": {"C1–Mo(s)": [2.45], "H4–Mo(s)": [2.0], "C5–Mo(s)": [2.57], "C6–Mo(s)": [2.21], "C8–Mo(s)": [2.6, 2.6], "C10–Mo(s)": [2.23], "C12–Mo(s)": [2.48, 2.57, 2.67], "C14–Mo(s)": [2.21], "O16–Mo(s)": [2.06, 2.08, 2.32]}, "own_bonds_Å": {"C1–C5": 1.49, "C5–C6": 1.46, "C6–C8": 1.45, "C8–C10": 1.43, "C10–C12": 1.46, "C5–C14": 1.44, "C12–C14": 1.46, "H4–O16": 1.2}, "bader_charge_e": -1.88, "bader_charges_e": {"C1": -0.31, "C5": -0.1, "C6": -0.2, "C8": -0.16, "C10": -0.18, "C12": -0.26, "C14": -0.19, "O16": -1.13}, "work_function_eV": {"clean": 4.84, "with_it": 4.07}, "d_band_centre_of_the_bonded_atoms_when_clean_eV": -0.21, "largest_move_of_a_slab_atom_Å": 0.16, "wavenumbers_cm-1": "1248i 106 121 156 233 252 268 310 333 349 433 478 487 522 546 565 577 607 660 678 717 767 841 860 903 928 967 983 1014 1055 1098 1141 1151 1241 1280 1325 1347 1372 1393 1397 1587 2803 2919 2989 3033 3050 3052 3072", "structure_Å": "C1 0.00 0.00 2.56; H2 -0.88 0.39 3.10; H3 0.91 0.15 3.16; H4 0.28 1.29 1.94; C5 -0.16 -1.44 2.25; C6 -1.49 -2.04 2.30; H7 -2.28 -1.46 2.78; C8 -1.63 -3.49 2.28; H9 -2.58 -3.89 2.64; C10 -0.49 -4.35 2.27; H11 -0.54 -5.33 2.75; C12 0.81 -3.74 2.00; H13 1.69 -4.37 2.27; C14 0.99 -2.31 2.24; H15 1.93 -1.95 2.67; O16 0.44 2.35 1.38; Mo(s) 0.06 0.43 0.15; Mo(s) 0.98 -2.08 0.04; Mo(s) -1.79 -2.07 0.11; Mo(s) -0.84 -4.62 0.08; Mo(s) 1.96 -4.69 0.02; Mo(s) 1.92 3.01 0.08; Mo(s) -0.93 3.12 0.04"}}, "run_times": ["a search for a fragment's poses with the learned potential PET-MAD (79 atoms): 188 s on 16 vCPUs (AMD EPYC).", "a search for a step's saddles with the learned potential PET-MAD (80 atoms): 517 s on 16 vCPUs (AMD EPYC).", "rev-vdW-DF2 search for a saddle and its ends in our DFT code, with the learned potential PET-MAD choosing the steps, 2 runs (80 atoms): 565 to 838 s each on 16 vCPUs (AMD EPYC).", "rev-vdW-DF2 relaxation of a slab in our DFT code (64 atoms): 29 s on 16 vCPUs (AMD EPYC).", "rev-vdW-DF2 single point on a slab in our DFT code, with a search for lower electronic states, 3 runs (64 to 80 atoms): 20 to 281 s each on 16 vCPUs (AMD EPYC).", "r²SCAN+rVV10 single point on a slab in our DFT code, with a search for lower electronic states, 2 runs (64 to 80 atoms): 141 to 166 s each on 16 vCPUs (AMD EPYC).", "optB88-vdW single point on a slab in our DFT code, with a search for lower electronic states, 2 runs (64 to 80 atoms): 41 to 51 s each on 16 vCPUs (AMD EPYC).", "RPBE single point on a slab in our DFT code, with a search for lower electronic states, 2 runs (64 to 80 atoms): 37 to 45 s each on 16 vCPUs (AMD EPYC).", "searches for saddles and their ends with a learned potential, and not DFT (80 atoms): 16 s on one shared H100.", "rev-vdW-DF2 force constants of an adsorbate by finite differences in our DFT code, 3 runs (80 atoms): 423 to 480 s each on 16 vCPUs (AMD EPYC)."]}